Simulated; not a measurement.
{"formula": "Ag4CdSi2S7", "space_group": "Cc", "property": "band gap under pressure", "method": {"name": "r²SCAN, from cells of slightly less and more volume with the shape and atoms relaxed, at 0 K", "program": "dft", "known_error": "In our tests of r²SCAN on nine mostly stiff crystals without moments, the gap's dE/d ln V was on average 1.0 eV from the measured one and its dE/dP 7 meV per GPa, though a soft crystal's error per GPa can be many times that."}, "notes": ["The remaining notes are on the crystal's structure and ground state.", "r²SCAN puts Cu's and Ag's filled d levels too high, so such a compound's gap is typically 0.6 to 1.1 eV too narrow, and can close."], "caution": "Some of these results are doubtful; see the notes after them.", "values": {"gap_slope_with_pressure_meV_per_GPa": null, "gap_slope_with_log_volume_eV": null, "least_direct_gap_slope_with_log_volume_eV": -2.91, "hydrostatic_bulk_modulus_GPa": 50.8}, "structure": {"cell": {"a": 17.219, "b": 6.712, "c": 10.566, "beta": 93.35}, "sites": [["Ag", "4a", 0, 0.1034, 0], ["Ag", "4a", 0.0675, 0.2875, 0.3618], ["Ag", "4a", 0.219, 0.3033, 0.077], ["Ag", "4a", 0.2705, 0.1688, 0.46], ["Cd", "4a", 0.426, 0.1659, 0.1719], ["Si", "4a", 0.1362, 0.1856, 0.7157], ["Si", "4a", 0.3457, 0.3276, 0.7883], ["S", "4a", 0.0475, 0.3237, 0.8185], ["S", "4a", 0.1088, 0.1121, 0.1717], ["S", "4a", 0.1591, 0.3472, 0.5535], ["S", "4a", 0.2416, 0.1769, 0.8528], ["S", "4a", 0.3173, 0.3661, 0.2633], ["S", "4a", 0.3861, 0.1952, 0.6218], ["S", "4a", 0.4312, 0.2795, 0.9381]], "relaxed_in": "r²SCAN", "starting_structure": "a guess, made by putting other elements into another crystal's structure, and relaxing or resizing it with learned potentials"}, "ground_state": {"method": "r²SCAN", "program": "dft", "energy_above_hull_meV_per_atom": 5, "band_gap_eV": 1.71, "magnetic_order": "none"}, "notes_on_the_results": {"notes": ["With 2% less and more volume (steps of 0.02 in ln V), and the shape and atoms relaxed, the pressure changes by +1.04 and −0.99 GPa, which is a bulk modulus of 50.8 GPa. Each 1% of volume changes a by 0.34%, b by 0.46% and c by 0.21%, and the angles too.", "The r²SCAN gap changes by +67 meV when squeezed and by −53 meV when stretched. Those make no single slope. The squeezed side alone gives a dE/d ln V of −3.34 eV and the stretched side −2.66, and neither counts as a result.", "The least direct gap changes by +63 meV when squeezed and by −54 meV when stretched, so its dE/d ln V is −2.91 eV and its dE/dP is 57.3 meV per GPa."]}, "run_times": {"this_property": ["r²SCAN relaxation in a fixed cell, 9 runs (28 atoms, 72 k-points): from 61 s (4 steps) to 1.8 min (6 steps) on 16 vCPUs (AMD EPYC), summing to 13 min.", "r²SCAN single point with band energies, 3 runs (28 atoms, 24 k-points, bands at 28 k-points): 22 to 26 s each on 16 vCPUs (AMD EPYC), summing to 71 s.", "Together these used 3.7 vCPU-hours."]}}